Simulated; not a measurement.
{"formula": "K2S2O7", "space_group": "C2/c", "property": "Bader charges", "method": {"name": "r²SCAN, with Bader's analysis of the density", "program": "our DFT code", "known_error": "In our tests on over 100 crystals, our DFT code's and VASP's mean charges of an element differed by 0.01 e in the median, and by about 0.3 e at most, in perchlorates, where our DFT code's match a calculation with all the electrons."}, "notes": ["Sites are numbered by element in the order of the structure's list, and are given only where an element's atoms differ by 0.05 e or more.", "A Bader charge is not an oxidation state: in a salt it's usually smaller, and in an alloy it also counts how the atoms share the space.", "Our own script averages the atoms' charges, and gives any maximum of the density on a bond between two like atoms of a non-metal or metalloid to those atoms.", "The remaining notes are on the crystal's structure and ground state.", "The gap in r²SCAN is typically 20 to 30% too narrow, by our tests."], "structure": {"cell": {"a": 12.313, "b": 7.302, "c": 7.287, "beta": 93.51}, "sites": [["K", "8f", 0.1469, 0.1479, 0.3567], ["S", "8f", 0.1026, 0.3188, 0.8608], ["O", "4e", 0, 0.5757, 0.25], ["O", "8f", 0.0568, 0.2108, 0.0045], ["O", "8f", 0.1525, 0.2056, 0.725], ["O", "8f", 0.1681, 0.473, 0.9238]], "relaxed_in": "r²SCAN", "starting_structure": "a calculated one from the Materials Project"}, "values": {"mean_charges_e": {"K": 0.91, "S": 3.98, "O": -1.4}, "charges_of_unlike_sites_e": {"O1": -1.28, "O2": -1.42, "O3": -1.42, "O4": -1.41}, "mean_basin_volumes_Å3": {"K": 19.3, "S": 3.8, "O": 16.7}}, "ground_state": {"method": "r²SCAN", "program": "our DFT code", "energy_above_hull_meV_per_atom": 0, "magnetic_order": "none"}, "run_times": {"this_property": ["Our DFT code, r²SCAN single point with Bader charges (22 atoms, 135 k-points): 13 s on 16 vCPUs (AMD EPYC)."]}}